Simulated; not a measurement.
{"formula": "K2CeBr4Cl2", "space_group": "C2/m", "property": "refractive index and optical absorption", "method": {"name": "r²SCAN+rVV10 by independent particles, moved to HSE06's gap, without excitons, local fields, phonons or spin–orbit coupling", "program": "dft", "known_error": "In our tests on 54 crystals with direct gaps over 1.2 eV, it missed the refractive index measured below the gap by 3% on average, while Abbe numbers were about a quarter too high, and absorption near the edge was often only half the measured."}, "notes": ["r²SCAN+rVV10 misplaces the f levels of Ce, so the transitions from or to them are unreliable.", "The onsets share the error of HSE06's gap. In our three tests on gaps that end in an empty f level, HSE06 without spin–orbit coupling lay 0 to 1.1 eV above the measured optical gap.", "The remaining notes are on the crystal's structure and ground state.", "The gap of a halide in r²SCAN+rVV10 is typically 25 to 35% too narrow, by our tests."], "caution": "Some of these results are doubtful; see the notes after them.", "structure": {"cell": {"a": 12.717, "b": 7.543, "c": 7.655, "beta": 126.91}, "sites": [["K", "4i", 0.2459, 0, 0.7529], ["Ce", "2a", 0, 0, 0], ["Br", "8j", 0.0462, 0.2565, 0.2987], ["Cl", "4i", 0.2484, 0, 0.1621]], "relaxed_in": "r²SCAN+rVV10", "starting_structure": "a calculated one, made by putting other elements into a structure from the Materials Project or the Crystallography Open Database and relaxing it with the learned potential PET-OMat"}, "values": {"refractive_index_at_long_wavelengths": 1.85, "electronic_permittivity": 3.42, "refractive_index_at_589_nm": 1.94, "refractive_index_at_589_nm_by_polarisation": {"at 26° from a": 1.88, "at 10° from c": 1.97, "along b": 1.98}, "birefringence_at_long_wavelengths": 0.063, "birefringence_at_589_nm": 0.096, "abbe_number": null, "onset_of_direct_absorption_at_1_per_μm_eV": 2.88, "onset_above_band_gap_eV": 0.26, "onset_of_direct_absorption_at_10_per_μm_eV": 3.2, "direct_absorption_at_589_nm_per_μm": 0, "efficiency_of_an_ideal_solar_cell_0.5_μm_thick_by_direct_absorption_percent": 5.4}, "ground_state": {"method": "r²SCAN+rVV10", "program": "dft", "energy_above_hull_meV_per_atom": 25, "magnetic_order": "none"}, "notes_on_the_results": {"notes": ["Every transition is moved up by 1.22 eV, which makes the least direct gap 2.68 eV, as in HSE06. The band gap in HSE06 is 2.62 eV, and without phonons nothing is absorbed between the two.", "The transition across r²SCAN+rVV10's least direct gap, at Γ, is forbidden or nearly so: its Kane energy 2|p|²/m is under 0.01 eV. No transition at that point up to 3.0 eV higher has a mean Kane energy of 1 eV.", "Some polarisation reaches 1 per μm at 2.87 eV, and at 3.09 eV all of them do, a spread of 0.21 eV. The first polarisation lies at 13° from c and the last nearly perpendicular to the bc plane, 84° apart.", "Up to 10 eV, the mean ε₂, smoothed by 0.1 eV, has peaks of 2.4 at 3.6 eV, 1.9 at 4.5 eV, 0.99 at 5.7 eV and 3.1 at 7.1 eV.", "The mean index rises by 0.1040 from 656 to 486 nm, for an Abbe number of 9.1, which doesn't count, since the crystal absorbs at or near those wavelengths.", "Sunlight (AM1.5G) offers 4.8 mA/cm² above the band gap of 2.62 eV, of which a film 500 nm thick on a mirror, with no reflection at its front, absorbs 2.6 by direct transitions. With only the radiative loss of a perfect absorber with that gap, a film's efficiency would be 5.4%.", "Spin–orbit coupling, which is left out, narrows the band gap by 0.08 eV, and may move the onsets by as much."]}, "run_times": {"this_property": ["HSE06 single point with band energies (9 atoms, 60 k-points, bands at 4 k-points): 2.2 min on 16 vCPUs (Intel Xeon).", "r²SCAN+rVV10 single point with independent-particle optics (9 atoms, 4×4×4 k-mesh, 99 bands, k·p interpolation between the k-points): 70 s on 4 vCPUs (Intel Xeon).", "r²SCAN+rVV10 single point with independent-particle optics (9 atoms, 4×4×4 k-mesh, 1 k-point for the optics, 28 empty bands): 67 s on 4 vCPUs (Intel Xeon).", "Together these used 45 vCPU-minutes."]}}